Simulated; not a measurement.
{"material": "amorphous Ca₀.₈Si₀.₂O₁.₀₃N₀.₁₁ on 4H-SiC", "family": "amorphous insulators on GaN and silicon carbide", "design": {"channel": "4H-SiC", "host": "Ca", "guest": "Si", "share": 0.2, "nitrogen": 0.1}, "what": "one periodic stack of amorphous Ca₀.₈Si₀.₂O₁.₀₃N₀.₁₁ and 4H-SiC(0001), with two interfaces", "formula": "Ca40C120H24N6O63Si130", "method": "Quenched from the melt with the learned potential PET-MAD, and partly relaxed in r²SCAN with the channel's inner planes held. The barriers use this stack's line-up, HSE06 edges for the channel, and dielectric-dependent PBE0 edges for the vibrating glass. The channel is two mirrored halves, whose backs are capped with hydrogen and face each other across a gap.", "check_against_measurements": {"summary": "Barriers for holes were compared with 18 photoemission values from three groups, mostly of simple oxides on GaN. A change of insulator within one group's values was 0.63 eV off, against 1.03 eV for predicting no change, but among the metal oxides alone it was hardly better than predicting no change. Barriers for electrons failed the same check (1.6 eV off, no better than no change), and oxynitrides, the interface's own dipole and the other properties are unchecked.", "properties": {"barrier for holes": {"bar": "missed, with an error in a change of 0.63 eV, where 0.5 was allowed and predicting no change gives 1.03", "least_change_taken_as_resolved": "0.65 eV"}}, "failed": {"barrier for electrons": "an error in a change of 1.63 eV, against a bar of 0.50 and 1.60 for predicting no change"}}, "caveats": ["By our own rule, a cell is partly crystallised if its cations' strongest Bragg peak is over half a perfect crystal's. Glassy ones have 0.15 to 0.4 of it, and some lie between.", "The hybrid's gaps of these glasses can miss those of real films by about 2 eV either way. Silica's is 9.9 eV against a measured 8.9 (Afanas'ev and Stesmans, 2000), and MgO's barriers on GaN are 2.3 eV for holes and 0.1 for electrons, against a measured 1.2 and 2.8 (Supardan and colleagues, 2019)."], "caution": "Some of these results are doubtful; see the notes after them.", "quench_ps": 13.8, "partly_crystallised": false, "strongest_bragg_peak_of_the_cations": 0.213, "barriers_ev": {"electrons": 0.225, "holes": 1.07}, "r2scan_gap_at_one_k_point_ev": 0.89, "largest_force_left_ev_angstrom": 0.057, "structure_from_learned_potential": {"lattice_angstrom": [[9.228, 5.328, 0.0], [-9.228, 5.328, 0.0], [0.0, 0.0, 51.533]], "sites_fractional": [["Si", 0.0031, 0.5049, 0.5319], ["Si", 0.1661, 0.8353, 0.5321], ["Si", 0.9993, 0.0018, 0.5251], ["Si", 0.172, 0.3439, 0.5317], ["Si", 0.3365, 0.6734, 0.5297], ["Si", 0.3328, 0.1659, 0.5346], ["Si", 0.502, 0.5046, 0.531], ["Si", 0.6724, 0.8381, 0.5329], ["Si", 0.5006, 0.0003, 0.5326], ["Si", 0.6671, 0.3312, 0.5324], ["Si", 0.829, 0.6636, 0.5348], ["Si", 0.8431, 0.1713, 0.5347], ["C", 0.1688, 0.6716, 0.519], ["C", 0.3335, 0.0027, 0.5202], ["C", 0.1686, 0.1716, 0.5211], ["C", 0.3361, 0.5042, 0.5185], ["C", 0.5053, 0.8372, 0.5196], ["C", 0.4982, 0.3335, 0.5208], ["C", 0.669, 0.6693, 0.5202], ["C", 0.8345, 0.0034, 0.519], ["C", 0.6711, 0.1663, 0.5205], ["C", 0.8334, 0.5018, 0.5203], ["C", 0.9966, 0.832, 0.5203], ["C", 0.0046, 0.3379, 0.5199], ["Si", 0.1671, 0.6676, 0.4828], ["Si", 0.3341, 0.0009, 0.4835], ["Si", 0.1678, 0.1683, 0.4828], ["Si", 0.3336, 0.5007, 0.4824], ["Si", 0.5012, 0.8343, 0.483], ["Si", 0.4997, 0.3328, 0.4836], ["Si", 0.6671, 0.6668, 0.4834], ["Si", 0.8324, 0.0006, 0.4824], ["Si", 0.6678, 0.1667, 0.4838], ["Si", 0.8328, 0.5002, 0.4836], ["Si", 0.9986, 0.8318, 0.4827], ["Si", 0.0003, 0.3342, 0.4833], ["C", 0.1667, 0.5, 0.4708], ["C", 0.3333, 0.8333, 0.4708], ["C", 0.1667, 1.0, 0.4708], ["C", 0.3333, 0.3333, 0.4708], ["C", 0.5, 0.6667, 0.4708], ["C", 0.5, 0.1667, 0.4708], ["C", 0.6667, 0.5, 0.4708], ["C", 0.8333, 0.8333, 0.4708], ["C", 0.6667, 1.0, 0.4708], ["C", 0.8333, 0.3333, 0.4708], ["C", 0.0, 0.6667, 0.4708], ["C", 0.0, 0.1667, 0.4708], ["Si", 0.1667, 0.5, 0.4341], ["Si", 0.3333, 0.8333, 0.4341], ["Si", 0.1667, 1.0, 0.4341], ["Si", 0.3333, 0.3333, 0.4341], ["Si", 0.5, 0.6667, 0.4341], ["Si", 0.5, 0.1667, 0.4341], ["Si", 0.6667, 0.5, 0.4341], ["Si", 0.8333, 0.8333, 0.4341], ["Si", 0.6667, 1.0, 0.4341], ["Si", 0.8333, 0.3333, 0.4341], ["Si", 0.0, 0.6667, 0.4341], ["Si", 0.0, 0.1667, 0.4341], ["C", 0.1667, 0.6667, 0.4218], ["C", 0.3333, 0.0, 0.4218], ["C", 0.1667, 0.1667, 0.4218], ["C", 0.3333, 0.5, 0.4218], ["C", 0.5, 0.8333, 0.4218], ["C", 0.5, 0.3333, 0.4218], ["C", 0.6667, 0.6667, 0.4218], ["C", 0.8333, 0.0, 0.4218], ["C", 0.6667, 0.1667, 0.4218], ["C", 0.8333, 0.5, 0.4218], ["C", 0.0, 0.8333, 0.4218], ["C", 0.0, 0.3333, 0.4218], ["Si", 0.1667, 0.6667, 0.3852], ["Si", 0.3333, 0.0, 0.3852], ["Si", 0.1667, 0.1667, 0.3852], ["Si", 0.3333, 0.5, 0.3852], ["Si", 0.5, 0.8333, 0.3852], ["Si", 0.5, 0.3333, 0.3852], ["Si", 0.6667, 0.6667, 0.3852], ["Si", 0.8333, 0.0, 0.3852], ["Si", 0.6667, 0.1667, 0.3852], ["Si", 0.8333, 0.5, 0.3852], ["Si", 0.0, 0.8333, 0.3852], ["Si", 0.0, 0.3333, 0.3852], ["C", 1.0, 0.5, 0.3731], ["C", 0.1667, 0.8333, 0.3731], ["C", 0.0, 0.0, 0.3731], ["C", 0.1667, 0.3333, 0.3731], ["C", 0.3333, 0.6667, 0.3731], ["C", 0.3333, 0.1667, 0.3731], ["C", 0.5, 0.5, 0.3731], ["C", 0.6667, 0.8333, 0.3731], ["C", 0.5, 1.0, 0.3731], ["C", 0.6667, 0.3333, 0.3731], ["C", 0.8333, 0.6667, 0.3731], ["C", 0.8333, 0.1667, 0.3731], ["Si", 1.0, 0.5, 0.3363], ["Si", 0.1667, 0.8333, 0.3363], ["Si", 0.0, 0.0, 0.3363], ["Si", 0.1667, 0.3333, 0.3363], ["Si", 0.3333, 0.6667, 0.3363], ["Si", 0.3333, 0.1667, 0.3363], ["Si", 0.5, 0.5, 0.3363], ["Si", 0.6667, 0.8333, 0.3363], ["Si", 0.5, 1.0, 0.3363], ["Si", 0.6667, 0.3333, 0.3363], ["Si", 0.8333, 0.6667, 0.3363], ["Si", 0.8333, 0.1667, 0.3363], ["C", 0.1667, 0.6667, 0.3241], ["C", 0.3333, 0.0, 0.3241], ["C", 0.1667, 0.1667, 0.3241], ["C", 0.3333, 0.5, 0.3241], ["C", 0.5, 0.8333, 0.3241], ["C", 0.5, 0.3333, 0.3241], ["C", 0.6667, 0.6667, 0.3241], ["C", 0.8333, 0.0, 0.3241], ["C", 0.6667, 0.1667, 0.3241], ["C", 0.8333, 0.5, 0.3241], ["C", 0.0, 0.8333, 0.3241], ["C", 0.0, 0.3333, 0.3241], ["H", 0.1667, 0.6667, 0.3033], ["H", 0.3333, 0.0, 0.3033], ["H", 0.1667, 0.1667, 0.3033], ["H", 0.3333, 0.5, 0.3033], ["H", 0.5, 0.8333, 0.3033], ["H", 0.5, 0.3333, 0.3033], ["H", 0.6667, 0.6667, 0.3033], ["H", 0.8333, 0.0, 0.3033], ["H", 0.6667, 0.1667, 0.3033], ["H", 0.8333, 0.5, 0.3033], ["H", 0.0, 0.8333, 0.3033], ["H", 0.0, 0.3333, 0.3033], ["Si", 0.999, 0.5015, 0.9981], ["Si", 0.1672, 0.8337, 0.9989], ["Si", 0.0017, 0.0046, 0.001], ["Si", 0.1677, 0.3335, 0.001], ["Si", 0.3343, 0.6691, 0.9974], ["Si", 0.3296, 0.1673, 0.9995], ["Si", 0.4968, 0.5012, 0.9971], ["Si", 0.6647, 0.8346, 0.9983], ["Si", 0.5012, 0.0019, 0.0015], ["Si", 0.6654, 0.332, 0.0012], ["Si", 0.8292, 0.6662, 0.9986], ["Si", 0.8334, 0.1679, 0.001], ["C", 0.1657, 0.6668, 0.0109], ["C", 0.3324, 0.0012, 0.0115], ["C", 0.167, 0.1679, 0.0136], ["C", 0.3329, 0.5023, 0.0114], ["C", 0.4987, 0.834, 0.0119], ["C", 0.4983, 0.3339, 0.0111], ["C", 0.6636, 0.6669, 0.0113], ["C", 0.833, 0.0009, 0.012], ["C", 0.6674, 0.1678, 0.0136], ["C", 0.8327, 0.5003, 0.0115], ["C", 0.9996, 0.8341, 0.0111], ["C", 0.0003, 0.3357, 0.0115], ["Si", 0.1665, 0.6665, 0.0481], ["Si", 0.3328, 0.0, 0.0487], ["Si", 0.167, 0.167, 0.0494], ["Si", 0.334, 0.5011, 0.0482], ["Si", 0.4996, 0.8327, 0.0485], ["Si", 0.4995, 0.3339, 0.0484], ["Si", 0.6656, 0.6665, 0.048], ["Si", 0.8329, 0.9997, 0.0488], ["Si", 0.6669, 0.1668, 0.0496], ["Si", 0.8335, 0.5004, 0.0485], ["Si", 0.9998, 0.8332, 0.0483], ["Si", 0.0003, 0.3343, 0.0487], ["C", 0.1667, 0.5, 0.061], ["C", 0.3333, 0.8333, 0.061], ["C", 0.1667, 1.0, 0.061], ["C", 0.3333, 0.3333, 0.061], ["C", 0.5, 0.6667, 0.061], ["C", 0.5, 0.1667, 0.061], ["C", 0.6667, 0.5, 0.061], ["C", 0.8333, 0.8333, 0.061], ["C", 0.6667, 1.0, 0.061], ["C", 0.8333, 0.3333, 0.061], ["C", 0.0, 0.6667, 0.061], ["C", 0.0, 0.1667, 0.061], ["Si", 0.1667, 0.5, 0.0977], ["Si", 0.3333, 0.8333, 0.0977], ["Si", 0.1667, 1.0, 0.0977], ["Si", 0.3333, 0.3333, 0.0977], ["Si", 0.5, 0.6667, 0.0977], ["Si", 0.5, 0.1667, 0.0977], ["Si", 0.6667, 0.5, 0.0977], ["Si", 0.8333, 0.8333, 0.0977], ["Si", 0.6667, 1.0, 0.0977], ["Si", 0.8333, 0.3333, 0.0977], ["Si", 0.0, 0.6667, 0.0977], ["Si", 0.0, 0.1667, 0.0977], ["C", 0.1667, 0.6667, 0.11], ["C", 0.3333, 0.0, 0.11], ["C", 0.1667, 0.1667, 0.11], ["C", 0.3333, 0.5, 0.11], ["C", 0.5, 0.8333, 0.11], ["C", 0.5, 0.3333, 0.11], ["C", 0.6667, 0.6667, 0.11], ["C", 0.8333, 0.0, 0.11], ["C", 0.6667, 0.1667, 0.11], ["C", 0.8333, 0.5, 0.11], ["C", 0.0, 0.8333, 0.11], ["C", 0.0, 0.3333, 0.11], ["Si", 0.1667, 0.6667, 0.1466], ["Si", 0.3333, 0.0, 0.1466], ["Si", 0.1667, 0.1667, 0.1466], ["Si", 0.3333, 0.5, 0.1466], ["Si", 0.5, 0.8333, 0.1466], ["Si", 0.5, 0.3333, 0.1466], ["Si", 0.6667, 0.6667, 0.1466], ["Si", 0.8333, 0.0, 0.1466], ["Si", 0.6667, 0.1667, 0.1466], ["Si", 0.8333, 0.5, 0.1466], ["Si", 0.0, 0.8333, 0.1466], ["Si", 0.0, 0.3333, 0.1466], ["C", 1.0, 0.5, 0.1587], ["C", 0.1667, 0.8333, 0.1587], ["C", 0.0, 0.0, 0.1587], ["C", 0.1667, 0.3333, 0.1587], ["C", 0.3333, 0.6667, 0.1587], ["C", 0.3333, 0.1667, 0.1587], ["C", 0.5, 0.5, 0.1587], ["C", 0.6667, 0.8333, 0.1587], ["C", 0.5, 1.0, 0.1587], ["C", 0.6667, 0.3333, 0.1587], ["C", 0.8333, 0.6667, 0.1587], ["C", 0.8333, 0.1667, 0.1587], ["Si", 1.0, 0.5, 0.1954], ["Si", 0.1667, 0.8333, 0.1954], ["Si", 0.0, 0.0, 0.1954], ["Si", 0.1667, 0.3333, 0.1954], ["Si", 0.3333, 0.6667, 0.1954], ["Si", 0.3333, 0.1667, 0.1954], ["Si", 0.5, 0.5, 0.1954], ["Si", 0.6667, 0.8333, 0.1954], ["Si", 0.5, 1.0, 0.1954], ["Si", 0.6667, 0.3333, 0.1954], ["Si", 0.8333, 0.6667, 0.1954], ["Si", 0.8333, 0.1667, 0.1954], ["C", 0.1667, 0.6667, 0.2077], ["C", 0.3333, 0.0, 0.2077], ["C", 0.1667, 0.1667, 0.2077], ["C", 0.3333, 0.5, 0.2077], ["C", 0.5, 0.8333, 0.2077], ["C", 0.5, 0.3333, 0.2077], ["C", 0.6667, 0.6667, 0.2077], ["C", 0.8333, 0.0, 0.2077], ["C", 0.6667, 0.1667, 0.2077], ["C", 0.8333, 0.5, 0.2077], ["C", 0.0, 0.8333, 0.2077], ["C", 0.0, 0.3333, 0.2077], ["H", 0.1667, 0.6667, 0.2284], ["H", 0.3333, 0.0, 0.2284], ["H", 0.1667, 0.1667, 0.2284], ["H", 0.3333, 0.5, 0.2284], ["H", 0.5, 0.8333, 0.2284], ["H", 0.5, 0.3333, 0.2284], ["H", 0.6667, 0.6667, 0.2284], ["H", 0.8333, 0.0, 0.2284], ["H", 0.6667, 0.1667, 0.2284], ["H", 0.8333, 0.5, 0.2284], ["H", 0.0, 0.8333, 0.2284], ["H", 0.0, 0.3333, 0.2284], ["N", 0.3743, 0.547, 0.6082], ["Ca", 0.8297, 0.5357, 0.6556], ["Ca", 0.6464, 0.8074, 0.8258], ["O", 0.3118, 0.1575, 0.566], ["O", 0.9013, 0.8533, 0.7167], ["O", 0.5034, 0.0819, 0.6209], ["O", 0.1225, 0.1008, 0.7047], ["O", 0.1601, 0.4486, 0.8034], ["O", 0.7335, 0.9152, 0.9103], ["O", 0.7913, 0.5625, 0.702], ["N", 0.7208, 0.6347, 0.7494], ["Ca", 0.2518, 0.2274, 0.7449], ["O", 0.8642, 0.9537, 0.8109], ["Ca", 0.0486, 0.9172, 0.8319], ["O", 0.0716, 0.6295, 0.7529], ["O", 0.1314, 0.6644, 0.9251], ["O", 0.0317, 0.1723, 0.7621], ["O", 0.4898, 0.5192, 0.5635], ["O", 0.2985, 0.4365, 0.6683], ["Ca", 0.901, 0.1624, 0.9209], ["Ca", 0.181, 0.2004, 0.6647], ["O", 0.2145, 0.7549, 0.618], ["O", 0.1781, 0.8381, 0.9672], ["O", 0.0156, 0.5145, 0.5628], ["Ca", 0.9114, 0.6832, 0.8942], ["Ca", 0.4946, 0.51, 0.6444], ["O", 0.4771, 0.3167, 0.621], ["Ca", 0.8433, 0.8441, 0.943], ["O", 0.3567, 0.7215, 0.7906], ["Ca", 0.6931, 0.4547, 0.5967], ["O", 0.4868, 0.491, 0.9658], ["O", 0.0485, 0.3988, 0.9224], ["O", 0.8071, 0.1098, 0.6821], ["Ca", 0.6845, 0.8821, 0.6691], ["O", 0.1656, 0.3125, 0.9692], ["N", 0.8687, 0.1701, 0.5668], ["Ca", 0.2727, 0.272, 0.5996], ["Ca", 0.296, 0.4944, 0.9375], ["O", 0.5232, 0.0264, 0.9696], ["N", 0.4546, 0.5604, 0.8159], ["O", 0.4274, 0.7833, 0.6692], ["Si", 0.7567, 0.6803, 0.7176], ["O", 0.9029, 0.3441, 0.7283], ["O", 0.6717, 0.1438, 0.9271], ["Ca", 0.6097, 0.3654, 0.7402], ["O", 0.5166, 0.1721, 0.7151], ["O", 0.3432, 0.6673, 0.5618], ["O", 0.0444, 0.8521, 0.9245], ["O", 0.0544, 0.205, 0.6213], ["Ca", 0.4854, 0.5723, 0.7681], ["O", 0.1453, 0.9684, 0.7458], ["Ca", 0.2235, 0.8261, 0.7728], ["Si", 0.0823, 0.9392, 0.7163], ["Ca", 0.0109, 0.5808, 0.7113], ["Ca", 0.3124, 0.9686, 0.59], ["O", 0.017, 0.0289, 0.9689], ["O", 0.8242, 0.6612, 0.9675], ["Si", 0.3108, 0.596, 0.8133], ["Ca", 0.6452, 0.711, 0.5968], ["O", 0.3177, 0.924, 0.9192], ["O", 0.3487, 0.1263, 0.6573], ["Ca", 0.5099, 0.8647, 0.937], ["Ca", 0.8799, 0.0151, 0.5952], ["Ca", 0.938, 0.9207, 0.7711], ["Si", 0.3541, 0.5388, 0.5764], ["Si", 0.6317, 0.753, 0.8976], ["O", 0.1382, 0.8482, 0.6997], ["O", 0.7244, 0.6194, 0.6279], ["O", 0.0313, 0.8021, 0.7946], ["O", 0.147, 0.8306, 0.563], ["O", 0.9942, 0.4992, 0.9663], ["O", 0.8199, 0.6565, 0.5666], ["O", 0.6471, 0.2866, 0.6564], ["O", 0.8548, 0.4928, 0.9209], ["O", 0.1072, 0.8382, 0.8695], ["Ca", 0.6615, 0.4852, 0.9415], ["O", 0.9906, 0.4729, 0.6696], ["Ca", 0.6692, 0.1521, 0.5867], ["Si", 0.1713, 0.8262, 0.936], ["O", 0.3022, 0.1626, 0.9678], ["Ca", 0.9354, 0.1547, 0.7207], ["Ca", 0.8739, 0.2589, 0.6468], ["O", 0.2096, 0.3799, 0.5645], ["Ca", 0.394, 0.591, 0.7011], ["N", 0.4478, 0.6814, 0.9024], ["Ca", 0.0309, 0.1978, 0.8076], ["Ca", 0.0212, 0.3657, 0.5909], ["Ca", 0.2045, 0.5795, 0.6484], ["Ca", 0.2046, 0.0372, 0.8984], ["O", 0.6905, 0.9102, 0.6228], ["O", 0.6561, 0.744, 0.8658], ["O", 0.3409, 0.675, 0.9662], ["Ca", 0.2671, 0.7518, 0.883], ["O", 0.7023, 0.6584, 0.9109], ["Si", 0.6684, 0.1674, 0.9569], ["O", 0.1913, 0.1533, 0.8251], ["Si", 0.1633, 0.1696, 0.954], ["Si", 0.9954, 0.5024, 0.9343], ["Ca", 0.7323, 0.2649, 0.6973], ["Ca", 0.0187, 0.6628, 0.5925], ["Ca", 0.3744, 0.9894, 0.6892], ["O", 0.8685, 0.4138, 0.6141], ["O", 0.6691, 0.8478, 0.9672], ["Ca", 0.1047, 0.4379, 0.7593], ["O", 0.6635, 0.3097, 0.9686], ["N", 0.1466, 0.1796, 0.9226], ["Ca", 0.4509, 0.8441, 0.6262], ["O", 0.4518, 0.337, 0.7698], ["O", 0.4878, 0.9896, 0.5639], ["O", 0.6557, 0.3186, 0.5634], ["O", 0.304, 0.4701, 0.7375], ["O", 0.2949, 0.6505, 0.843], ["Ca", 0.417, 0.5579, 0.8632], ["Si", 0.496, 0.2018, 0.6399], ["Ca", 0.8901, 0.6033, 0.7758], ["O", 0.6381, 0.6947, 0.6986], ["O", 0.6971, 0.853, 0.5637], ["O", 0.8164, 0.173, 0.9689], ["Ca", 0.3968, 0.3214, 0.8112]]}, "structure_after_r2scan": {"lattice_angstrom": [[9.228, 5.328, 0.0], [-9.228, 5.328, 0.0], [0.0, 0.0, 51.533]], "sites_fractional": [["Si", 0.002, 0.5024, 0.5321], ["Si", 0.1656, 0.8335, 0.5323], ["Si", 0.9991, 0.0003, 0.5251], ["Si", 0.1721, 0.3416, 0.5316], ["Si", 0.3362, 0.6708, 0.5303], ["Si", 0.3324, 0.1638, 0.5344], ["Si", 0.5019, 0.5024, 0.5308], ["Si", 0.6716, 0.8355, 0.5328], ["Si", 0.5002, 0.9976, 0.5326], ["Si", 0.6662, 0.3283, 0.5323], ["Si", 0.8284, 0.6613, 0.5348], ["Si", 0.8431, 0.1684, 0.5344], ["C", 0.1683, 0.6694, 0.5195], ["C", 0.3331, 0.0005, 0.5204], ["C", 0.1686, 0.17, 0.5209], ["C", 0.3361, 0.5026, 0.5186], ["C", 0.5041, 0.8346, 0.5197], ["C", 0.4982, 0.332, 0.5208], ["C", 0.6687, 0.6673, 0.5202], ["C", 0.8339, 0.001, 0.5189], ["C", 0.6702, 0.164, 0.5204], ["C", 0.8329, 0.4996, 0.5205], ["C", 0.9966, 0.8306, 0.5205], ["C", 0.0044, 0.3364, 0.5201], ["Si", 0.1673, 0.6674, 0.483], ["Si", 0.334, 0.0004, 0.4836], ["Si", 0.1675, 0.1679, 0.4826], ["Si", 0.3335, 0.5007, 0.4825], ["Si", 0.5009, 0.8336, 0.4831], ["Si", 0.4996, 0.3324, 0.4836], ["Si", 0.6671, 0.6664, 0.4834], ["Si", 0.8324, 0.0001, 0.4823], ["Si", 0.6678, 0.1662, 0.4837], ["Si", 0.8327, 0.4998, 0.4837], ["Si", 0.9985, 0.8316, 0.4827], ["Si", 0.0004, 0.334, 0.4833], ["C", 0.1667, 0.5, 0.4708], ["C", 0.3333, 0.8333, 0.4708], ["C", 0.1667, 1.0, 0.4708], ["C", 0.3333, 0.3333, 0.4708], ["C", 0.5, 0.6667, 0.4708], ["C", 0.5, 0.1667, 0.4708], ["C", 0.6667, 0.5, 0.4708], ["C", 0.8333, 0.8333, 0.4708], ["C", 0.6667, 1.0, 0.4708], ["C", 0.8333, 0.3333, 0.4708], ["C", 0.0, 0.6667, 0.4708], ["C", 0.0, 0.1667, 0.4708], ["Si", 0.1667, 0.5, 0.4341], ["Si", 0.3333, 0.8333, 0.4341], ["Si", 0.1667, 1.0, 0.4341], ["Si", 0.3333, 0.3333, 0.4341], ["Si", 0.5, 0.6667, 0.4341], ["Si", 0.5, 0.1667, 0.4341], ["Si", 0.6667, 0.5, 0.4341], ["Si", 0.8333, 0.8333, 0.4341], ["Si", 0.6667, 1.0, 0.4341], ["Si", 0.8333, 0.3333, 0.4341], ["Si", 0.0, 0.6667, 0.4341], ["Si", 0.0, 0.1667, 0.4341], ["C", 0.1667, 0.6667, 0.4218], ["C", 0.3333, 0.0, 0.4218], ["C", 0.1667, 0.1667, 0.4218], ["C", 0.3333, 0.5, 0.4218], ["C", 0.5, 0.8333, 0.4218], ["C", 0.5, 0.3333, 0.4218], ["C", 0.6667, 0.6667, 0.4218], ["C", 0.8333, 0.0, 0.4218], ["C", 0.6667, 0.1667, 0.4218], ["C", 0.8333, 0.5, 0.4218], ["C", 0.0, 0.8333, 0.4218], ["C", 0.0, 0.3333, 0.4218], ["Si", 0.1667, 0.6667, 0.3852], ["Si", 0.3333, 0.0, 0.3852], ["Si", 0.1667, 0.1667, 0.3852], ["Si", 0.3333, 0.5, 0.3852], ["Si", 0.5, 0.8333, 0.3852], ["Si", 0.5, 0.3333, 0.3852], ["Si", 0.6667, 0.6667, 0.3852], ["Si", 0.8333, 0.0, 0.3852], ["Si", 0.6667, 0.1667, 0.3852], ["Si", 0.8333, 0.5, 0.3852], ["Si", 0.0, 0.8333, 0.3852], ["Si", 0.0, 0.3333, 0.3852], ["C", 1.0, 0.5, 0.3731], ["C", 0.1667, 0.8333, 0.3731], ["C", 0.0, 0.0, 0.3731], ["C", 0.1667, 0.3333, 0.3731], ["C", 0.3333, 0.6667, 0.3731], ["C", 0.3333, 0.1667, 0.3731], ["C", 0.5, 0.5, 0.3731], ["C", 0.6667, 0.8333, 0.3731], ["C", 0.5, 1.0, 0.3731], ["C", 0.6667, 0.3333, 0.3731], ["C", 0.8333, 0.6667, 0.3731], ["C", 0.8333, 0.1667, 0.3731], ["Si", 1.0, 0.5, 0.3363], ["Si", 0.1667, 0.8333, 0.3363], ["Si", 0.0, 0.0, 0.3363], ["Si", 0.1667, 0.3333, 0.3363], ["Si", 0.3333, 0.6667, 0.3363], ["Si", 0.3333, 0.1667, 0.3363], ["Si", 0.5, 0.5, 0.3363], ["Si", 0.6667, 0.8333, 0.3363], ["Si", 0.5, 1.0, 0.3363], ["Si", 0.6667, 0.3333, 0.3363], ["Si", 0.8333, 0.6667, 0.3363], ["Si", 0.8333, 0.1667, 0.3363], ["C", 0.1667, 0.6667, 0.3241], ["C", 0.3333, 0.0, 0.3241], ["C", 0.1667, 0.1667, 0.3241], ["C", 0.3333, 0.5, 0.3241], ["C", 0.5, 0.8333, 0.3241], ["C", 0.5, 0.3333, 0.3241], ["C", 0.6667, 0.6667, 0.3241], ["C", 0.8333, 0.0, 0.3241], ["C", 0.6667, 0.1667, 0.3241], ["C", 0.8333, 0.5, 0.3241], ["C", 0.0, 0.8333, 0.3241], ["C", 0.0, 0.3333, 0.3241], ["H", 0.1667, 0.6667, 0.3033], ["H", 0.3333, 0.0, 0.3033], ["H", 0.1667, 0.1667, 0.3033], ["H", 0.3333, 0.5, 0.3033], ["H", 0.5, 0.8333, 0.3033], ["H", 0.5, 0.3333, 0.3033], ["H", 0.6667, 0.6667, 0.3033], ["H", 0.8333, 0.0, 0.3033], ["H", 0.6667, 0.1667, 0.3033], ["H", 0.8333, 0.5, 0.3033], ["H", 0.0, 0.8333, 0.3033], ["H", 0.0, 0.3333, 0.3033], ["Si", 0.9979, 0.4992, 0.9987], ["Si", 0.166, 0.8315, 0.999], ["Si", 0.0007, 0.0024, 0.001], ["Si", 0.1663, 0.3307, 0.001], ["Si", 0.3332, 0.6672, 0.9978], ["Si", 0.3291, 0.1651, 1.0], ["Si", 0.4959, 0.4993, 0.9976], ["Si", 0.6642, 0.8331, 0.9986], ["Si", 0.4999, 0.9997, 0.0016], ["Si", 0.6644, 0.3295, 0.0014], ["Si", 0.828, 0.6634, 0.999], ["Si", 0.8324, 0.1661, 0.0012], ["C", 0.1648, 0.6652, 0.011], ["C", 0.3315, 0.999, 0.0116], ["C", 0.166, 0.1659, 0.0136], ["C", 0.3315, 0.5, 0.0114], ["C", 0.4981, 0.8324, 0.0119], ["C", 0.4979, 0.3322, 0.0112], ["C", 0.663, 0.6655, 0.0114], ["C", 0.8326, 0.9995, 0.012], ["C", 0.6663, 0.1657, 0.0136], ["C", 0.8318, 0.4981, 0.0116], ["C", 0.9988, 0.8323, 0.011], ["C", 0.9997, 0.3337, 0.0116], ["Si", 0.1664, 0.6662, 0.0481], ["Si", 0.3326, 0.9996, 0.0486], ["Si", 0.1667, 0.1665, 0.0494], ["Si", 0.3335, 0.5006, 0.0482], ["Si", 0.4994, 0.8324, 0.0485], ["Si", 0.4995, 0.3335, 0.0484], ["Si", 0.6654, 0.6662, 0.0481], ["Si", 0.8329, 0.9995, 0.0487], ["Si", 0.6667, 0.1664, 0.0496], ["Si", 0.8332, 0.4999, 0.0485], ["Si", 0.9996, 0.8328, 0.0483], ["Si", 0.0002, 0.3338, 0.0487], ["C", 0.1667, 0.5, 0.061], ["C", 0.3333, 0.8333, 0.061], ["C", 0.1667, 1.0, 0.061], ["C", 0.3333, 0.3333, 0.061], ["C", 0.5, 0.6667, 0.061], ["C", 0.5, 0.1667, 0.061], ["C", 0.6667, 0.5, 0.061], ["C", 0.8333, 0.8333, 0.061], ["C", 0.6667, 1.0, 0.061], ["C", 0.8333, 0.3333, 0.061], ["C", 0.0, 0.6667, 0.061], ["C", 0.0, 0.1667, 0.061], ["Si", 0.1667, 0.5, 0.0977], ["Si", 0.3333, 0.8333, 0.0977], ["Si", 0.1667, 1.0, 0.0977], ["Si", 0.3333, 0.3333, 0.0977], ["Si", 0.5, 0.6667, 0.0977], ["Si", 0.5, 0.1667, 0.0977], ["Si", 0.6667, 0.5, 0.0977], ["Si", 0.8333, 0.8333, 0.0977], ["Si", 0.6667, 1.0, 0.0977], ["Si", 0.8333, 0.3333, 0.0977], ["Si", 0.0, 0.6667, 0.0977], ["Si", 0.0, 0.1667, 0.0977], ["C", 0.1667, 0.6667, 0.11], ["C", 0.3333, 0.0, 0.11], ["C", 0.1667, 0.1667, 0.11], ["C", 0.3333, 0.5, 0.11], ["C", 0.5, 0.8333, 0.11], ["C", 0.5, 0.3333, 0.11], ["C", 0.6667, 0.6667, 0.11], ["C", 0.8333, 0.0, 0.11], ["C", 0.6667, 0.1667, 0.11], ["C", 0.8333, 0.5, 0.11], ["C", 0.0, 0.8333, 0.11], ["C", 0.0, 0.3333, 0.11], ["Si", 0.1667, 0.6667, 0.1466], ["Si", 0.3333, 0.0, 0.1466], ["Si", 0.1667, 0.1667, 0.1466], ["Si", 0.3333, 0.5, 0.1466], ["Si", 0.5, 0.8333, 0.1466], ["Si", 0.5, 0.3333, 0.1466], ["Si", 0.6667, 0.6667, 0.1466], ["Si", 0.8333, 0.0, 0.1466], ["Si", 0.6667, 0.1667, 0.1466], ["Si", 0.8333, 0.5, 0.1466], ["Si", 0.0, 0.8333, 0.1466], ["Si", 0.0, 0.3333, 0.1466], ["C", 1.0, 0.5, 0.1587], ["C", 0.1667, 0.8333, 0.1587], ["C", 0.0, 0.0, 0.1587], ["C", 0.1667, 0.3333, 0.1587], ["C", 0.3333, 0.6667, 0.1587], ["C", 0.3333, 0.1667, 0.1587], ["C", 0.5, 0.5, 0.1587], ["C", 0.6667, 0.8333, 0.1587], ["C", 0.5, 1.0, 0.1587], ["C", 0.6667, 0.3333, 0.1587], ["C", 0.8333, 0.6667, 0.1587], ["C", 0.8333, 0.1667, 0.1587], ["Si", 1.0, 0.5, 0.1954], ["Si", 0.1667, 0.8333, 0.1954], ["Si", 0.0, 0.0, 0.1954], ["Si", 0.1667, 0.3333, 0.1954], ["Si", 0.3333, 0.6667, 0.1954], ["Si", 0.3333, 0.1667, 0.1954], ["Si", 0.5, 0.5, 0.1954], ["Si", 0.6667, 0.8333, 0.1954], ["Si", 0.5, 1.0, 0.1954], ["Si", 0.6667, 0.3333, 0.1954], ["Si", 0.8333, 0.6667, 0.1954], ["Si", 0.8333, 0.1667, 0.1954], ["C", 0.1667, 0.6667, 0.2077], ["C", 0.3333, 0.0, 0.2077], ["C", 0.1667, 0.1667, 0.2077], ["C", 0.3333, 0.5, 0.2077], ["C", 0.5, 0.8333, 0.2077], ["C", 0.5, 0.3333, 0.2077], ["C", 0.6667, 0.6667, 0.2077], ["C", 0.8333, 0.0, 0.2077], ["C", 0.6667, 0.1667, 0.2077], ["C", 0.8333, 0.5, 0.2077], ["C", 0.0, 0.8333, 0.2077], ["C", 0.0, 0.3333, 0.2077], ["H", 0.1667, 0.6667, 0.2284], ["H", 0.3333, 0.0, 0.2284], ["H", 0.1667, 0.1667, 0.2284], ["H", 0.3333, 0.5, 0.2284], ["H", 0.5, 0.8333, 0.2284], ["H", 0.5, 0.3333, 0.2284], ["H", 0.6667, 0.6667, 0.2284], ["H", 0.8333, 0.0, 0.2284], ["H", 0.6667, 0.1667, 0.2284], ["H", 0.8333, 0.5, 0.2284], ["H", 0.0, 0.8333, 0.2284], ["H", 0.0, 0.3333, 0.2284], ["N", 0.3761, 0.538, 0.6084], ["Ca", 0.8288, 0.504, 0.6542], ["Ca", 0.6394, 0.7692, 0.825], ["O", 0.3112, 0.1534, 0.566], ["O", 0.8952, 0.814, 0.7159], ["O", 0.5045, 0.0638, 0.6207], ["O", 0.1172, 0.0631, 0.7041], ["O", 0.1545, 0.404, 0.8028], ["O", 0.7298, 0.9042, 0.9098], ["O", 0.7851, 0.5235, 0.7014], ["N", 0.7088, 0.5948, 0.748], ["Ca", 0.2399, 0.1831, 0.7449], ["O", 0.857, 0.9111, 0.8093], ["Ca", 0.0417, 0.8736, 0.8305], ["O", 0.0648, 0.5882, 0.7519], ["O", 0.1264, 0.6544, 0.9257], ["O", 0.0217, 0.1306, 0.7613], ["O", 0.4905, 0.5152, 0.5635], ["O", 0.2992, 0.4102, 0.6676], ["Ca", 0.8996, 0.1526, 0.923], ["Ca", 0.181, 0.1735, 0.6645], ["O", 0.2127, 0.7389, 0.6178], ["O", 0.1758, 0.8346, 0.9672], ["O", 0.0112, 0.5089, 0.5632], ["Ca", 0.9035, 0.668, 0.8951], ["Ca", 0.4998, 0.4968, 0.6446], ["O", 0.4737, 0.2975, 0.6216], ["Ca", 0.8382, 0.835, 0.9435], ["O", 0.3456, 0.676, 0.789], ["Ca", 0.6902, 0.4392, 0.5967], ["O", 0.4855, 0.4894, 0.9663], ["O", 0.0434, 0.3886, 0.9232], ["O", 0.8065, 0.0795, 0.6812], ["Ca", 0.6843, 0.8539, 0.6674], ["O", 0.1642, 0.3071, 0.969], ["N", 0.8698, 0.1645, 0.5665], ["Ca", 0.2734, 0.2661, 0.5995], ["Ca", 0.2957, 0.4909, 0.9386], ["O", 0.5219, 0.0225, 0.9696], ["N", 0.449, 0.5234, 0.8162], ["O", 0.4275, 0.7556, 0.6674], ["Si", 0.7492, 0.6419, 0.7163], ["O", 0.8984, 0.3063, 0.7277], ["O", 0.6703, 0.1369, 0.9271], ["Ca", 0.5904, 0.3257, 0.7376], ["O", 0.5113, 0.1275, 0.7142], ["O", 0.3428, 0.662, 0.5624], ["O", 0.0379, 0.8409, 0.9246], ["O", 0.0537, 0.1903, 0.6207], ["Ca", 0.4764, 0.5317, 0.7677], ["O", 0.1366, 0.9267, 0.7449], ["Ca", 0.2132, 0.7832, 0.7721], ["Si", 0.0762, 0.9005, 0.7152], ["Ca", 0.0064, 0.5434, 0.71], ["Ca", 0.3173, 0.9673, 0.5895], ["O", 0.0157, 0.0251, 0.9686], ["O", 0.8207, 0.6553, 0.9678], ["Si", 0.3035, 0.5554, 0.8127], ["Ca", 0.6539, 0.6978, 0.5953], ["O", 0.3112, 0.9132, 0.9188], ["O", 0.3448, 0.0982, 0.6571], ["Ca", 0.509, 0.8592, 0.9376], ["Ca", 0.8803, 0.0049, 0.5934], ["Ca", 0.9254, 0.8737, 0.7695], ["Si", 0.3549, 0.533, 0.5765], ["Si", 0.6257, 0.7412, 0.8976], ["O", 0.1329, 0.8095, 0.6987], ["O", 0.7294, 0.6037, 0.6277], ["O", 0.0165, 0.7528, 0.7932], ["O", 0.1463, 0.8293, 0.5634], ["O", 0.9919, 0.4937, 0.9669], ["O", 0.8195, 0.6531, 0.5668], ["O", 0.6411, 0.2647, 0.6571], ["O", 0.849, 0.4817, 0.9219], ["O", 0.0979, 0.8129, 0.8695], ["Ca", 0.6559, 0.4785, 0.9426], ["O", 0.9925, 0.4433, 0.6686], ["Ca", 0.6725, 0.1472, 0.5866], ["Si", 0.1669, 0.8173, 0.9362], ["O", 0.3026, 0.1592, 0.9681], ["Ca", 0.9284, 0.1174, 0.7197], ["Ca", 0.8789, 0.2295, 0.6458], ["O", 0.2099, 0.3749, 0.5646], ["Ca", 0.3901, 0.5588, 0.7007], ["N", 0.442, 0.6715, 0.9024], ["Ca", 0.0239, 0.1535, 0.8064], ["Ca", 0.0203, 0.3587, 0.5902], ["Ca", 0.2096, 0.5594, 0.6473], ["Ca", 0.1914, 0.0197, 0.898], ["O", 0.696, 0.8943, 0.6222], ["O", 0.6477, 0.7253, 0.8658], ["O", 0.3397, 0.6726, 0.9665], ["Ca", 0.2593, 0.7321, 0.8841], ["O", 0.695, 0.6465, 0.9112], ["Si", 0.6664, 0.1632, 0.9569], ["O", 0.1853, 0.1085, 0.8232], ["Si", 0.1647, 0.1648, 0.9542], ["Si", 0.9906, 0.4927, 0.9351], ["Ca", 0.727, 0.2304, 0.6962], ["Ca", 0.0185, 0.66, 0.5921], ["Ca", 0.3677, 0.9498, 0.6868], ["O", 0.8546, 0.3831, 0.6142], ["O", 0.669, 0.8456, 0.9674], ["Ca", 0.1002, 0.3992, 0.7586], ["O", 0.6614, 0.3051, 0.9687], ["N", 0.1498, 0.1727, 0.9226], ["Ca", 0.4518, 0.823, 0.6233], ["O", 0.4431, 0.2951, 0.7696], ["O", 0.4894, 0.9853, 0.564], ["O", 0.654, 0.3112, 0.5633], ["O", 0.2988, 0.4276, 0.7367], ["O", 0.2847, 0.6153, 0.8417], ["Ca", 0.4085, 0.5362, 0.8644], ["Si", 0.493, 0.1805, 0.64], ["Ca", 0.8776, 0.5563, 0.7736], ["O", 0.6329, 0.6581, 0.6969], ["O", 0.6956, 0.8481, 0.5637], ["O", 0.8143, 0.1699, 0.969], ["Ca", 0.3898, 0.2844, 0.8112]]}, "definitions": "The barrier for holes is the channel's valence edge less the insulator's, and that for electrons is the insulator's conduction edge less the channel's. By our own rule, the glass's valence edge passes over one filled level for every 20 anions, which in oxides usually puts it 0.2 to 0.7 eV under the highest, and with nitrogen can put it further. Its conduction edge passes over up to as many empty levels that are spread over fewer than ten atoms.", "notes_on_the_results": {"known_limit": "Against 12 measured cases on GaN and SiC, ten of this method's conduction edges were within about 0.8 eV, as often high as low. MgO's was about 3 eV too low, and that of an oxide of Al and Ti 1.5 eV too high. So a change in the barrier for electrons between insulators was no better than predicting none. "}, "run_times": ["r²SCAN and HSE06 on the channel's crystal (8 atoms): 8 s on 16 vCPUs (Intel Xeon).", "melt, quench and vibrations of the glass with PET-MAD, 6 runs (116 atoms): 1,900 to 2,046 s each on 4 vCPUs (AMD EPYC).", "r²SCAN relaxation of the glass in the DFT code, 6 runs (116 atoms): 122 to 689 s each on 16 vCPUs (AMD EPYC, Intel Xeon).", "levels of the glass in the DFT code, once with HSE06 and twice with dielectric-dependent PBE0, 6 runs (116 atoms): 315 to 653 s each on 16 vCPUs (AMD EPYC, Intel Xeon).", "melt and quench of the insulator on the channel with PET-MAD, 10 runs (287 atoms): 526 to 1,738 s each on 16 vCPUs (AMD EPYC, Intel Xeon).", "r²SCAN relaxation of the stack in the DFT code, 10 runs (383 atoms): 188 to 873 s each on 16 vCPUs (AMD EPYC, Intel Xeon)."]}